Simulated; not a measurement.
{"formula": "Tl4VSe4", "space_group": "I-42m", "property": "band gap", "method": {"name": "HSE06, without phonons or spin–orbit coupling", "program": "dft", "known_error": "In our tests on 44 magnetic insulators of 3d metals, HSE06 missed the measured gap, mostly an edge of absorption, by 0.7 eV on average, and was usually too wide."}, "notes": ["The least direct gap is taken within one spin.", "Spin–orbit coupling, which is left out, may narrow or close this gap.", "In our tests on 202 insulators with thallium, it took 0.15 eV off the gap in the median, and up to 1.0.", "HSE06's band edges were sought on its k-mesh, at points where the ground state's bands lie at or near their edges, and where its own levels pointed to a narrower gap. So a place that symmetry doesn't fix is usually taken from those bands, and is only rough.", "HSE06 can open a false gap in a magnetic chalcogenide, pnictide or intermetallic compound of V, Cr, Fe, Co or Ni that is really a metal, or make a real gap far too wide: in one of our tests three times the measured one.", "HSE06 with spin–orbit coupling isn't set up here for magnets.", "Coordinates of k are in the reciprocal axes of the conventional cell.", "The remaining notes are on the crystal's structure and ground state.", "r²SCAN+rVV10 can give a metal moments that are too large, or that the real one lacks, and can choose the wrong order."], "caution": "The crystal's structure or ground state is in some doubt; see the notes after the results.", "structure": {"cell": {"a": 7.594, "c": 10.589}, "sites": [["Tl", "4c", 0, 0.5, 0], ["Tl", "4e", 0, 0, 0.3395], ["V", "2a", 0, 0, 0], ["Se", "8i", 0.1793, 0.1793, 0.1282]], "relaxed_in": "r²SCAN+rVV10", "starting_structure": "a calculated one from the Alexandria database"}, "values": {"band_gap_eV": 0.43, "gap_type": "indirect", "valence_top_at": "near k = (0, 0, 0.6)", "conduction_bottom_at": "zone-boundary point k = (0.5, 0.5, 0)", "least_direct_gap_eV": 1.11, "least_direct_gap_at": "near k = (0.36, 0.36, 0.43)", "band_gap_with_spin_orbit_eV": null}, "ground_state": {"method": "r²SCAN+rVV10", "program": "dft", "energy_above_hull_meV_per_atom": 105, "band_gap_eV": 0.0, "band_gap_with_spin_orbit_eV": 0.0, "magnetic_order": "ferromagnetic"}, "notes_on_the_results": {"notes": ["Both edges belong to the majority spin.", "The remaining notes are on the crystal's structure and ground state.", "The crystal's strongest bonds, judged by their lengths, formed layers before its relaxation, and now form a three-dimensional network.", "The V ions lie on a symmetry axis and, by a rough count from the net moment, may have their d level partly filled, and no run started from a Jahn–Teller distortion that alternates from ion to ion. So r²SCAN+rVV10 could have missed a gap that needs such a distortion, or an order of the orbitals or charges."]}, "run_times": {"this_property": ["HSE06 single point with band energies (9 atoms, 75 k-points, bands at 8 k-points, spin-polarised): 2.2 min on 16 vCPUs (Intel Xeon).", "HSE06 single point with band energies (9 atoms, 75 k-points, bands at 8 k-points, spin-polarised): 54 s on 32 vCPUs (AMD EPYC).", "PBEsol+U single point, 4 runs (9 atoms, 2×2×2 k-mesh, spin-polarised): 7 to 12 s each on 4 vCPUs (Intel Xeon), summing to 38 s.", "PBEsol+U search for the lowest filling of the orbitals (9 atoms, 2×2×2 k-mesh, spin-polarised, light settings): 9 s on 4 vCPUs (Intel Xeon).", "Together these used 67 vCPU-minutes."]}}